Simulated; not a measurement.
{"formula": "ZnGa2Se2S2", "space_group": "P1", "property": "band gap under pressure", "method": {"name": "r²SCAN, from cells of slightly less and more volume with the shape and atoms relaxed, at 0 K", "program": "dft", "known_error": "In our tests of r²SCAN on nine mostly stiff crystals without moments, the gap's dE/d ln V was on average 1.0 eV from the measured one and its dE/dP 7 meV per GPa, though a soft crystal's error per GPa can be many times that."}, "notes": ["The remaining notes are on the crystal's structure and ground state.", "The gap in r²SCAN is typically 20 to 30% too narrow, by our tests."], "values": {"gap_slope_with_pressure_meV_per_GPa": 80.7, "gap_slope_with_log_volume_eV": -3.82, "least_direct_gap_slope_with_log_volume_eV": -3.82, "hydrostatic_bulk_modulus_GPa": 47.4}, "structure": {"cell": {"a": 5.427, "b": 5.458, "c": 6.532, "alpha": 113.81, "beta": 114.32, "gamma": 90.05}, "sites": [["Zn", "1a", 0, 0, 0], ["Ga", "1a", 0.2604, 0.7597, 0.4988], ["Ga", "1a", 0.4989, 0.518, 0.9976], ["Se", "1a", 0.1065, 0.1421, 0.7287], ["Se", "1a", 0.8692, 0.3859, 0.269], ["S", "1a", 0.3841, 0.8827, 0.2522], ["S", "1a", 0.6221, 0.63, 0.745]], "relaxed_in": "r²SCAN", "starting_structure": "a calculated one from the Open Quantum Materials Database"}, "ground_state": {"method": "r²SCAN", "program": "dft", "energy_above_hull_meV_per_atom": 5, "band_gap_eV": 2.36, "magnetic_order": "none"}, "notes_on_the_results": {"notes": ["With 2% less and more volume (steps of 0.02 in ln V), and the shape and atoms relaxed, the pressure changes by +0.99 and −0.91 GPa, which is a bulk modulus of 47.4 GPa. Each 1% of volume changes a by 0.37%, b by 0.36% and c by 0.27%, and the angles too.", "The r²SCAN gap changes by +75 meV when squeezed and by −78 meV when stretched, so dE/d ln V is −3.82 eV and dE/dP is 80.7 meV per GPa.", "The gap stays direct, so the least direct gap has nearly the same slope."]}, "run_times": {"this_property": ["r²SCAN relaxation in a fixed cell, 9 runs (7 atoms, 294 k-points): from 15 s (1 step) to 40 s (5 steps) on 16 vCPUs, summing to 4.3 min.", "r²SCAN single point with band energies, 3 runs (7 atoms, 72 k-points, bands at 124 k-points): 27 to 28 s each on 4 vCPUs (AMD EPYC), summing to 82 s.", "Together these used 75 vCPU-minutes."]}}